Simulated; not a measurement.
{"formula": "Ca2RhPt3As4", "space_group": "P-4m2", "property": "plasma frequency and Fermi velocity", "method": {"name": "r²SCAN", "program": "The DFT code and BoltzTraP2 26.3.1", "known_error": "In our tests on 28 metals, its plasma frequencies missed the measured ones by 13% in the median and were mostly too high, most of all in the magnets Fe and FeSn, at 1.7 and 2.6 times the measured."}, "notes": ["BoltzTraP2 interpolated the bands from 4609 irreducible k-points. The sums over the Fermi surface are at 300 K, without spin–orbit coupling. The plasma frequency is Drude's, unscreened. All electrons are taken to have one mean free path λ, which isn't calculated. Correlations that make electrons heavier are left out."], "values": {"plasma_frequency_eV": 3.61, "rms_fermi_velocity_1e5_m_per_s": 3.89, "resistivity_times_mean_free_path_1e-16_ohm_m2": 17.0, "lowest_plasma_frequency_eV": 2.89, "highest_plasma_frequency_eV": 3.92, "resistivity_times_mean_free_path_along_best_axis_1e-16_ohm_m2": 13.8, "resistivity_times_mean_free_path_along_worst_axis_1e-16_ohm_m2": 31.7}, "structure": {"cell": {"a": 4.346, "c": 10.015}, "sites": [["Ca", "2g", 0, 0.5, 0.2506], ["Rh", "1a", 0, 0, 0], ["Pt", "1b", 0.5, 0.5, 0], ["Pt", "2g", 0, 0.5, 0.6278], ["As", "1c", 0.5, 0.5, 0.5], ["As", "1d", 0, 0, 0.5], ["As", "2g", 0, 0.5, 0.8706]], "relaxed_in": "r²SCAN", "starting_structure": "a calculated one from the Alexandria database"}, "ground_state": {"method": "r²SCAN", "program": "dft", "energy_above_hull_meV_per_atom": 125, "magnetic_order": "none"}, "notes_on_the_results": {"notes": ["The plasma frequency is 3.92 eV in the ab plane and 2.89 along c, with a root mean square of 3.61. On their own k-mesh, these sums have 0.62 states per eV and atom at the Fermi level.", "The resistivity times λ is 13.8 × 10⁻¹⁶ Ω m² in the ab plane and 31.7 along c, with a harmonic mean of 17.0."]}, "run_times": {"this_property": ["r²SCAN single point with band energies (10 atoms, 256 k-points, bands at 50 k-points): 21 s on 4 vCPUs (AMD EPYC).", "r²SCAN single point with band energies, 14 runs (10 atoms, 256 k-points): from 15 s (bands at 126 k-points) to 78 s (bands at 1,152 k-points) on 16 vCPUs, summing to 9.1 min.", "BoltzTraP2, band interpolation and Boltzmann transport, 5 runs (10 atoms, 5 bands): from 5 s (126 irreducible k-points) to 22 s (1,768 irreducible k-points) on 4 vCPUs (Intel Xeon), summing to 47 s.", "BoltzTraP2, band interpolation and Boltzmann transport (10 atoms, 5 bands, 4,609 irreducible k-points): 1.7 min on 32 vCPUs (AMD EPYC).", "Together these used 3.4 vCPU-hours."]}}